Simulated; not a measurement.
{"formula": "Ca10Ge16B6O51", "space_group": "Pba2", "property": "relaxed structure and ground state", "method": {"name": "PBE+D3", "program": "dft", "in_general": "The crystal is relaxed with density functional theory in a plane-wave PAW code, using PBE+D3, with spin. That is PBE, a GGA functional, with the D3(BJ) correction for dispersion forces. DFT starts from a learned potential's guess (PET-MAD or PET-OMat) where that lies near the starting structure, and from the starting structure too where the guess goes far. A few collinear magnetic orders are tried wherever a moment survives, and the relaxation keeps the starting symmetry unless such an order lowers it. All this is at 0 K, for perfectly ordered crystals, without zero-point energy, spin–orbit coupling or a Hubbard U."}, "values": {"volume_Å3_per_atom": 11.5, "density_g_per_cm3": 4.25, "formation_energy_eV_per_atom": -2.286, "band_gap_eV": 2.98, "least_direct_gap_eV": 3.05, "magnetic_order": "none"}, "structure": {"cell": {"a": 15.182, "b": 26.481, "c": 4.747}, "sites": [["Ca", "4c", 0.0066, 0.0991, -0.0029], ["Ca", "4c", 0.1153, 0.7956, 0.0118], ["Ca", "4c", 0.1383, 0.6466, 1], ["Ca", "4c", 0.1472, 0.2233, 0.0128], ["Ca", "4c", 0.244, 0.9242, 0.031], ["Ge", "4c", 0.0085, 0.7154, 0.5127], ["Ge", "4c", 0.0412, 0.4226, 0.5197], ["Ge", "4c", 0.0812, 0.3465, 0.0201], ["Ge", "4c", 0.1071, 0.9942, 0.5116], ["Ge", "4c", 0.1466, 0.5254, 0.516], ["Ge", "4c", 0.1891, 0.1297, 0.5196], ["Ge", "4c", 0.2155, 0.0493, 0.0187], ["Ge", "4c", 0.2155, 0.3231, 0.5248], ["B", "4c", 0.0202, 0.1782, 0.4801], ["B", "4c", 0.1228, 0.8811, 0.4892], ["B", "4c", 0.1999, 0.7229, 0.5522], ["O", "2a", 0, 0, 0.6827], ["O", "4c", 0.001, 0.3822, 0.7893], ["O", "4c", 0.0053, 0.2282, 0.3219], ["O", "4c", 0.0178, 0.6674, 0.2552], ["O", "4c", 0.0254, 0.1814, 0.7731], ["O", "4c", 0.0486, 0.8544, 0.3601], ["O", "4c", 0.0564, 0.5557, 0.3462], ["O", "4c", 0.0695, 0.2885, 0.7866], ["O", "4c", 0.1038, 0.1591, 0.3294], ["O", "4c", 0.1057, 0.4704, 0.6906], ["O", "4c", 0.1131, 0.4013, 0.2494], ["O", "4c", 0.1104, 0.7184, 0.7], ["O", "4c", 0.1104, 0.0417, 0.2472], ["O", "4c", 0.1158, 0.9346, 0.3415], ["O", "4c", 0.1284, 0.8821, 0.7821], ["O", "4c", 0.1436, 0.0913, 0.7875], ["O", "4c", 0.1472, 0.3009, 0.2511], ["O", "4c", 0.1774, 0.3649, 0.7884], ["O", "4c", 0.1854, 0.9932, 0.789], ["O", "4c", 0.1865, 0.5662, 0.7848], ["O", "4c", 0.2, 0.7226, 0.2611], ["O", "4c", 0.2021, 0.8572, 0.3382], ["O", "4c", 0.2213, 0.5037, 0.2514], ["O", "4c", 0.238, 0.7699, 0.7005], ["O", "4c", 0.244, 0.6036, 0.2515], ["O", "4c", 0.2482, 0.1787, 0.6977]], "relaxed_in": "PBE+D3", "starting_structure": "a measured one from the Crystallography Open Database", "before_relaxation": {"space_group": "Pba2", "cell": {"a": 15.119, "b": 26.338, "c": 4.714}, "sites": [["Ca", "4c", 0.0071, 0.0986, 0], ["Ca", "4c", 0.1161, 0.7956, 0.0095], ["Ca", "4c", 0.138, 0.6457, 0.9988], ["Ca", "4c", 0.1468, 0.2235, 0.0119], ["Ca", "4c", 0.2459, 0.9247, 0.0261], ["Ge", "4c", 0.0088, 0.7155, 0.5107], ["Ge", "4c", 0.0412, 0.4223, 0.517], ["Ge", "4c", 0.0807, 0.3461, 0.018], ["Ge", "4c", 0.1074, 0.9942, 0.511], ["Ge", "4c", 0.147, 0.5252, 0.5138], ["Ge", "4c", 0.1885, 0.1293, 0.5162], ["Ge", "4c", 0.2154, 0.0493, 0.0168], ["Ge", "4c", 0.2147, 0.3232, 0.5212], ["B", "4c", 0.0198, 0.1785, 0.4807], ["B", "4c", 0.1249, 0.8808, 0.4898], ["B", "4c", 0.2007, 0.7227, 0.5388], ["O", "2a", 0, 0, 0.6728], ["O", "4c", 0.0018, 0.3822, 0.7872], ["O", "4c", 0.0064, 0.2285, 0.3211], ["O", "4c", 0.0176, 0.6677, 0.2529], ["O", "4c", 0.0253, 0.1812, 0.7718], ["O", "4c", 0.0499, 0.854, 0.3587], ["O", "4c", 0.057, 0.5561, 0.3537], ["O", "4c", 0.0675, 0.2891, 0.7823], ["O", "4c", 0.1031, 0.158, 0.3273], ["O", "4c", 0.1071, 0.47, 0.6805], ["O", "4c", 0.1112, 0.4007, 0.2461], ["O", "4c", 0.1114, 0.7183, 0.6914], ["O", "4c", 0.1118, 0.0413, 0.2458], ["O", "4c", 0.1161, 0.9351, 0.3399], ["O", "4c", 0.1291, 0.8822, 0.7827], ["O", "4c", 0.1448, 0.0909, 0.7845], ["O", "4c", 0.1466, 0.3016, 0.2507], ["O", "4c", 0.1763, 0.3639, 0.7859], ["O", "4c", 0.1844, 0.9942, 0.7861], ["O", "4c", 0.1877, 0.5651, 0.7825], ["O", "4c", 0.2009, 0.7224, 0.2555], ["O", "4c", 0.2032, 0.8576, 0.3379], ["O", "4c", 0.2208, 0.5046, 0.2487], ["O", "4c", 0.2399, 0.7699, 0.6934], ["O", "4c", 0.2451, 0.6028, 0.2493], ["O", "4c", 0.2478, 0.1779, 0.6922]]}}, "measured": ["The calculation began from the structure of COD 4326211 (Inorganic Chemistry, 2011, doi:10.1021/ic2008254)."], "notes_on_the_results": {"notes": ["Relaxed Ca₁₀Ge₁₆B₆O₅₁: space group Pba2, 166 atoms in the primitive cell, 11.50 Å³ per atom, 4.25 g/cm³", "Neighbours: Ca1 has 8 O (7 at 2.28 to 2.68 and 1 at 3.02 Å) [1 more O at 3.37 Å]. Ca2 has 8 O at 2.43 to 2.61 Å. Ca3 has 7 O at 2.26 to 2.54 Å [1 more O at 3.17 Å]. Ca4 has 8 O at 2.35 to 2.61 Å. Ca5 has 8 O (7 at 2.28 to 2.48 and 1 at 3.05 Å). Ge1, Ge2, Ge4, Ge5, Ge6 and Ge8 have 4 O at 1.76 to 1.82 Å [GeO₄ tetrahedron, angles 102 to 123°]. Ge3 and Ge7 have 6 O at 1.88 to 1.94 Å [GeO₆ octahedron, angles 83 to 97°]. B1, B2 and B3 have 4 O at 1.38 to 1.58 Å. O1 has 2 Ge at 1.82 Å (127° apart) and 2 Ca at 3.02 Å. O2, O4, O8, O11, O13, O16, O17, O18, O19, O20, O23 and O25 have 2 Ge at 1.76 to 1.94 Å (119 to 125° apart) and 1 Ca at 2.26 to 2.49 Å. O3, O12, O14, O22, O24 and O26 have 1 B at 1.53 to 1.58 Å, 1 Ge at 1.76 to 1.79 Å (B–O–Ge 120 to 127°) and 2 Ca at 2.38 to 2.63 Å. O5, O15 and O21 have 1 B at 1.38 to 1.40 Å and 3 Ca at 2.34 to 2.61 Å. O6 has 2 B at 1.46 and 1.47 Å (132° apart) and 2 Ca at 2.28 and 2.49 Å. O7 has 2 Ge at 1.78 and 1.79 Å (125° apart). O9 has 1 B at 1.54 Å, 1 Ge at 1.76 Å (B–O–Ge 121°) and 2 Ca at 2.36 and 2.68 Å. O10 has 2 Ge at 1.79 Å (124° apart) and 1 Ca at 3.05 Å. The shortest Ca–B distance is 3.07 Å, Ge–Ge 3.16 Å, Ca–Ge 3.34 Å and Ca–Ca 3.35 Å.", "Formation energy: −2.286 eV per atom, from fcc Ca (space group Fm-3m), Ge (space group Fd-3m), α-rhombohedral B (space group R-3m) and O₂ molecules.", "Magnetism: no moments survive from a start with parallel spins.", "Band gap (PBE+D3): 2.98 eV, indirect, from the zone-boundary point k = (0, 0, 0.5) to Γ. The least direct gap is 3.05 eV, at Γ. Here k is in the reciprocal axes of the conventional cell."]}, "run_times": {"this_calculation": ["The learned potential PET-MAD, first guess at the structure, which DFT may not use (166 atoms): 63 s on 4 vCPUs (Intel Xeon).", "PBE+D3 single point, 2 runs (166 atoms): 2.8 min (24 k-points) and 3.2 min (8 k-points, spin-polarised) on 16 vCPUs.", "PBE+D3 relaxation (166 atoms, 8 k-points, 7 steps): 4.3 min on 16 vCPUs (Intel Xeon).", "PBE+D3 single point with band energies, 2 runs (166 atoms, 8 k-points): 9.6 min (bands at 27 k-points) and 9.7 min (bands at 23 k-points) on 16 vCPUs (Intel Xeon).", "s-dftd3, D3 dispersion energies at several volumes (166 atoms): 1 s on 4 vCPUs (Intel Xeon).", "Together these used 8.0 vCPU-hours."]}}